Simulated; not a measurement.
{"property": "how strain changes a point defect's energies", "host": "B20 CoSi", "formula": "CoSi", "defect": "Zn on a site of Co", "symbol": "Zn_Co", "method": "Plane-wave PAW DFT, in a supercell of 128 sites with 4×4×4 k-points, Methfessel–Paxton smearing of 0.2 eV and the defect's own symmetry, at 0 K and without vibrations, dispersion or spin–orbit coupling. It started on that site and was rattled and relaxed, and no other site was searched. PBEsol relaxed the atoms to 0.005 eV/Å without strain, and to 0.01 at each strain of the series. r²SCAN and RPBE each moved the atoms again, without strain. Each method has its own lattice and elastic constants, and its cutoff's middle is 390 eV in PBEsol, 570 eV in r²SCAN and 390 eV in RPBE. Each relaxed cell was searched for lower electronic states of that symmetry. A strained one starts from the unstrained structure and magnetic order, so another form may come lower under strain. Dipoles come from the stress less the perfect supercell's, averaged over the defect's own symmetry.", "known_error": "On about 4×4×4 k-points the main method (PBEsol, or RPBE in Fe, Co and Ni) missed 63 measured volumes of solutes and vacancies in elemental metals by just over 25% of their mean size on average, with every clear sign right, which narrowly fails a mark that was set beforehand. It was worst in iron and for both vacancies that were checked, whose contractions came out about twice the measured ones. No compound was checked. The series' departures from straight lines depend on the k-mesh, and are unsure.", "definitions": "Strain and stress are positive in tension. The conventional cell's a lies along x and its b in the plane of x and y, and tensors are listed as xx, yy, zz, yz, xz and xy. The elastic dipole is minus the formation energy's slope in the strain, with the atoms' chemical potentials fixed. The relaxation volume is that energy's slope in the pressure, where 1 Å³ is 6.24 meV/GPa. It's the crystal's change of volume at a fixed number of sites. An atom's listed neighbours are only its nearest, and may leave out bonds that are over about a tenth longer. Under biaxial strain the crystal is a film on the named plane with a free face, and under uniaxial stress a bar along the named direction with free sides, both by linear elasticity.", "notes": [], "host_crystal": {"space_group": "P2_13", "a_b_c_Å": {"PBEsol": [4.385, 4.385, 4.385], "r²SCAN": [4.382, 4.382, 4.382], "RPBE": [4.458, 4.458, 4.458]}, "volume_per_atom_Å3": {"PBEsol": 10.54, "r²SCAN": 10.52, "RPBE": 11.08}, "bulk_modulus_GPa": {"PBEsol": 241, "r²SCAN": 246, "RPBE": 208}, "elastic_constants_in_PBEsol_GPa": {"C11": 406, "C12": 159, "C44": 131}}, "structure_in_PBEsol": {"point_group_within_0.04_Å": "3", "in_words": "One Zn has 7 Si at 2.42 to 2.51 Å and 6 Co at 2.60 to 2.68 Å, and lies on a site of Co, which in the perfect crystal has 7 neighbours at a mean 2.35 Å.", "nearest_atoms_Å": ["Zn 0.00 0.00 0.00", "Si -1.40 -1.40 -1.40", "Si 0.02 0.86 -2.29", "Si 0.86 -2.29 0.02", "Si -2.29 0.02 0.86", "Si 2.35 0.02 0.90", "Si 0.02 0.90 2.35", "Si 0.90 2.35 0.02", "Co 2.10 0.88 -1.25", "Co 0.88 -1.25 2.10", "Co -1.25 2.10 0.88", "Co 0.85 -1.30 -2.18", "Co -2.18 0.85 -1.30", "Co -1.30 -2.18 0.85"]}, "Bader_charges_and_volumes_in_PBEsol": "Zn +0.15 e and 10.4 Å³; the perfect host's Co -0.54 e and 11.1 Å³; the perfect host's Si +0.54 e and 10.0 Å³", "elastic_dipole_eV": {"PBEsol": [8.1, 8.1, 8.1, 1.1, 1.1, 1.1], "r²SCAN": [8.5, 8.5, 8.5, 1.1, 1.1, 1.1], "RPBE": [7.7, 7.7, 7.7, 1.1, 1.1, 1.1]}, "relaxation_volume_Å3": {"PBEsol": 5.4, "r²SCAN": 5.5, "RPBE": 6.0}, "slopes_of_the_formation_energy": {"meV_per_%_of_biaxial_strain": {"(0 0 1)": {"PBEsol": -98, "r²SCAN": -105, "RPBE": -93}}, "meV_per_%_of_strain_under_uniaxial_stress": {"[1 0 0]": {"PBEsol": -35, "r²SCAN": -38, "RPBE": -33}}}, "agreement_of_the_methods": "Each of the defect's volumes and slopes has 3 methods. Of the 3 that aren't close to zero, they agree on every sign, and their range is a median 11% of the largest size.", "series_in_PBEsol": {"hydrostatic_pressure": {"volume_change_%": [-1.5, 0.0, 1.5], "pressure_GPa": [3.76, 0.0, -3.48], "defect": {"change_in_formation_energy_meV": [123, 0, -120], "mean_distance_from_Zn_to_its_7_nearest_Si_Å": [2.458, 2.473, 2.488]}}, "biaxial_strain_on_(0 0 1)": {"strain_%": [-2.0, -1.0, 0.0, 1.0, 2.0], "stress_GPa": [-9.63, -4.6, 0.0, 4.21, 8.05], "volume_change_per_unit_strain": 1.22, "defect": {"change_in_formation_energy_meV": [202, 100, 0, -97, -189], "mean_distance_from_Zn_to_its_7_nearest_Si_Å": [2.45, 2.461, 2.473, 2.485, 2.497]}}, "uniaxial_stress_along_[1 0 0]": {"strain_%": [-1.0, 0.0, 1.0], "stress_GPa": [-3.31, 0.0, 3.02], "volume_change_per_unit_strain": 0.44, "defect": {"change_in_formation_energy_meV": [36, 0, -35], "mean_distance_from_Zn_to_its_7_nearest_Si_Å": [2.468, 2.473, 2.477]}}}, "run_times": ["PBEsol relaxation, in the DFT code (128 atoms): 54 s on 32 vCPUs (AMD EPYC).", "PBEsol relaxation and search for lower states of the perfect supercell, in the DFT code (128 atoms): 75 s on 32 vCPUs (AMD EPYC).", "PBEsol relaxation and search for lower states, in the DFT code (128 atoms): 367 s on 32 vCPUs (Intel Xeon).", "PBEsol relaxations and searches for lower states under strain of the perfect supercell, in the DFT code, 3 runs (128 atoms): 165 to 366 s each on 32 vCPUs (AMD EPYC).", "PBEsol relaxations and searches for lower states under strain, in the DFT code, 3 runs (128 atoms): 583 to 4,122 s each on 32 vCPUs (AMD EPYC, Intel Xeon).", "r²SCAN relaxation and search for lower states of the perfect supercell, in the DFT code (128 atoms): 139 s on 32 vCPUs (AMD EPYC).", "r²SCAN relaxation and search for lower states, in the DFT code (128 atoms): 788 s on 32 vCPUs (Intel Xeon).", "RPBE relaxation and search for lower states of the perfect supercell, in the DFT code (128 atoms): 73 s on 32 vCPUs (AMD EPYC).", "RPBE relaxation and search for lower states, in the DFT code (128 atoms): 289 s on 32 vCPUs (Intel Xeon)."]}